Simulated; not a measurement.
{"formula": "CoO2H", "space_group": "R-3m", "property": "band gap", "method": {"name": "HSE06, without phonons or spin–orbit coupling, but for the values that name the coupling", "program": "dft", "known_error": "In our tests on eight compounds of Cr, Fe, Co or Ni without moments, HSE06's gap was always wider than the measured one, by 0.5 to 2.3 eV, about as much as it lay above plain r²SCAN's."}, "notes": ["If this gap lies between the filled and the empty d levels of Co, HSE06 may overstate it, since in pyrite it sets such levels over 1 eV farther apart than GW does (Zhang and Jiang, 2021, Front. Chem. 9, 747972).", "HSE06's band edges were sought on its k-mesh, at points where the ground state's bands lie at or near their edges, and where its own levels pointed to a narrower gap. So a place that symmetry doesn't fix is usually taken from those bands, and is only rough.", "Coordinates of k are in the reciprocal axes of the conventional cell.", "The remaining notes are on the crystal's structure and ground state.", "A real form can lie above another if it is made at high pressure or temperature. DFT can also misrank two forms, as r²SCAN puts rutile above anatase, and hcp Co above bcc."], "caution": "The crystal's structure or ground state is in some doubt; see the notes after the results.", "structure": {"cell": {"a": 2.849, "c": 12.951}, "sites": [["Co", "3a", 0, 0, 0], ["O", "6c", 0, 0, 0.4074], ["H", "3b", 0, 0, 0.5]], "relaxed_in": "r²SCAN+U (U = 2.3 eV on Co)", "starting_structure": "a calculated one from the Materials Project"}, "values": {"band_gap_eV": 4.04, "gap_type": "indirect", "valence_top_at": "near k = (0, 0.15, 1.33)", "conduction_bottom_at": "near k = (0, 0.29, 0.97)", "least_direct_gap_eV": 4.19, "least_direct_gap_at": "near k = (0, 0.24, 1.07)", "band_gap_with_spin_orbit_eV": 4.03}, "ground_state": {"method": "r²SCAN+U", "program": "dft", "energy_above_hull_meV_per_atom": 8, "band_gap_eV": 2.66, "magnetic_order": "none"}, "notes_on_the_results": {"notes": ["The gap with spin–orbit coupling is HSE06's, less the 0.01 eV that the coupling takes from the gap in r²SCAN on this structure.", "The remaining notes are on the crystal's structure and ground state.", "The crystal lies 8 meV per atom above another structure of this formula, one from our own calculations in space group P2_1/m."]}, "run_times": {"this_property": ["HSE06 single point with band energies (4 atoms, 320 k-points, bands at 5 k-points): 5 s on 16 vCPUs (AMD EPYC).", "r²SCAN single point, 2 runs (4 atoms): 3 s (320 k-points) and 6 s (1,323 k-points) on 4 vCPUs (AMD EPYC).", "r²SCAN single point with band energies, 3 runs (4 atoms, 320 k-points): from 4 s (bands at 47 k-points) to 6 s (bands at 215 k-points) on 4 vCPUs (AMD EPYC), summing to 14 s.", "r²SCAN+SOC single point with band energies (4 atoms, 320 k-points, with a search for the band edges over many further k-points): 8 s on 4 vCPUs (AMD EPYC).", "Together these used 3.4 vCPU-minutes.", "Of these, the runs added for a hybrid functional (methods run: HSE06) used 80 vCPU-seconds.", "Of these, the runs added for a study of the band edges with spin–orbit coupling (methods run: r²SCAN, r²SCAN+SOC) used 2.1 vCPU-minutes.", "A calculation may also rest on runs that weren't added for it."]}}